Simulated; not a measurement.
{"material": "amorphous Mg₀.₆Ga₀.₄O₁.₂ on 4H-SiC", "family": "amorphous insulators on GaN and silicon carbide", "design": {"channel": "4H-SiC", "host": "Mg", "guest": "Ga", "share": 0.4, "nitrogen": 0}, "what": "one cell of amorphous Mg₀.₆Ga₀.₄O₁.₂", "formula": "Ga24Mg36O72", "method": "Quenched from the melt with the learned potential PET-MAD, which also gave the vibrations, and relaxed with its cell in r²SCAN (our DFT code). The gap with vibrations is from one snapshot, so its difference from the gap at rest is noisy. A gap is at Γ. It passes over one filled level for every 20 anions, and up to as many empty ones that are spread over fewer than ten atoms. The optical permittivity is from r²SCAN in VASP.", "check_against_measurements": {"summary": "Barriers for holes were compared with 18 photoemission values from three groups, mostly of simple oxides on GaN. A change of insulator within one group's values was 0.63 eV off, against 1.03 eV for predicting no change, but among the metal oxides alone it was hardly better than predicting no change. Barriers for electrons failed the same check (1.6 eV off, no better than no change), and oxynitrides, the interface's own dipole and the other properties are unchecked.", "properties": {"barrier for holes": {"bar": "missed, with an error in a change of 0.63 eV, where 0.5 was allowed and predicting no change gives 1.03", "least_change_taken_as_resolved": "0.65 eV"}}, "failed": {"barrier for electrons": "an error in a change of 1.63 eV, against a bar of 0.50 and 1.60 for predicting no change"}}, "known_limit": "Against 12 measured cases on GaN and SiC, ten of this method's conduction edges were within about 0.8 eV, as often high as low. MgO's was about 3 eV too low, and that of an oxide of Al and Ti 1.5 eV too high. So a change in the barrier for electrons between insulators was no better than predicting none.", "caveats": ["By our own rule, a cell is partly crystallised if its cations' strongest Bragg peak is over half a perfect crystal's. Glassy ones have 0.15 to 0.4 of it, and some lie between.", "The hybrid's gaps of these glasses can miss those of real films by about 2 eV either way. Silica's is 9.9 eV against a measured 8.9 (Afanas'ev and Stesmans, 2000), and MgO's barriers on GaN are 2.3 eV for holes and 0.1 for electrons, against a measured 1.2 and 2.8 (Supardan and colleagues, 2019)."], "quench_ps": 13.8, "partly_crystallised": false, "density_g_cm3": 3.828, "optical_permittivity_zz": 3.039, "gap_ev": {"r2scan": 3.175, "hse06": 4.251, "dielectric_dependent_pbe0": 5.743, "dielectric_dependent_pbe0_with_vibrations": 5.601}, "cations": {"Ga": {"anions_around": 4.125, "median_bond_angstrom": 1.859}, "Mg": {"anions_around": 4.833, "median_bond_angstrom": 2.046}}, "largest_force_left_ev_angstrom": 0.035, "structure_from_learned_potential": {"lattice_angstrom": [[11.75, 0.0, 0.0], [0.0, 11.75, 0.0], [0.0, 0.0, 11.75]], "sites_fractional": [["Ga", 0.9812, 0.2375, 0.8125], ["Ga", 0.1824, 0.0235, 0.5279], ["Mg", 0.6249, 0.5277, 0.6441], ["O", 0.8148, 0.7165, 0.0878], ["O", 0.8643, 0.7526, 0.5015], ["Ga", 0.7387, 0.8396, 0.8373], ["Mg", 0.0944, 0.4456, 0.3979], ["Ga", 0.0419, 0.7298, 0.8167], ["Mg", 0.8817, 0.9074, 0.5874], ["O", 0.9082, 0.2274, 0.4328], ["O", 0.1989, 0.8436, 0.2368], ["Ga", 0.1975, 0.3209, 0.9288], ["O", 0.4329, 0.1345, 0.1204], ["O", 0.9852, 0.0862, 0.8666], ["O", 0.7469, 0.9844, 0.5106], ["O", 0.3244, 0.2786, 0.6664], ["O", 0.0203, 0.4661, 0.1152], ["O", 0.4084, 0.5371, 0.3963], ["Mg", 0.057, 0.0927, 0.037], ["Mg", 0.47, 0.6949, 0.4302], ["Ga", 0.0606, 0.9087, 0.2857], ["O", 0.5557, 0.0171, 0.3304], ["Mg", 0.5527, 0.3718, 0.362], ["O", 0.0003, 0.7494, 0.299], ["O", 0.987, 0.8097, 0.6903], ["Ga", 0.4018, 0.5173, 0.2418], ["Mg", 0.0546, 0.9662, 0.765], ["O", 0.1056, 0.3108, 0.3083], ["O", 0.7454, 0.8908, 0.694], ["Mg", 0.6557, 0.3951, 0.1271], ["O", 0.8631, 0.3061, 0.8871], ["Mg", 0.8473, 0.673, 0.6583], ["O", 0.1401, 0.1687, 0.5092], ["Ga", 0.3361, 0.0952, 0.0043], ["Mg", 0.3833, 0.5044, 0.995], ["Mg", 0.6685, 0.0499, 0.6735], ["Mg", 0.6381, 0.84, 0.5683], ["Mg", 0.093, 0.5613, 0.0037], ["O", 0.5678, 0.2719, 0.2111], ["O", 0.5871, 0.6922, 0.6461], ["Ga", 0.719, 0.0137, 0.3672], ["Ga", 0.9805, 0.6705, 0.432], ["O", 0.1206, 0.9009, 0.447], ["O", 0.9562, 0.5537, 0.7082], ["Mg", 0.6651, 0.622, 0.1657], ["Ga", 0.5988, 0.2663, 0.5886], ["O", 0.2046, 0.0285, 0.0237], ["O", 0.4166, 0.7884, 0.2917], ["O", 0.0991, 0.2632, 0.0394], ["Mg", 0.267, 0.5989, 0.476], ["Mg", 0.9644, 0.7959, 0.0374], ["Mg", 0.9233, 0.3158, 0.0562], ["O", 0.7075, 0.5262, 0.0204], ["Ga", 0.8926, 0.1756, 0.5783], ["Mg", 0.8968, 0.5126, 0.2156], ["Ga", 0.3821, 0.4065, 0.6128], ["O", 0.1852, 0.5698, 0.3177], ["Ga", 0.4395, 0.2921, 0.1053], ["O", 0.3872, 0.786, 0.7575], ["O", 0.8915, 0.1374, 0.0662], ["Mg", 0.5855, 0.0228, 0.9326], ["O", 0.4737, 0.5876, 0.8584], ["O", 0.557, 0.2032, 0.7279], ["Ga", 0.4774, 0.0606, 0.4687], ["O", 0.6869, 0.4235, 0.7657], ["O", 0.7079, 0.3733, 0.4137], ["Mg", 0.7738, 0.7597, 0.3587], ["O", 0.8146, 0.3677, 0.1791], ["O", 0.7743, 0.538, 0.5772], ["Ga", 0.5874, 0.1141, 0.1947], ["Ga", 0.8415, 0.064, 0.9373], ["O", 0.7458, 0.1278, 0.2677], ["Mg", 0.3998, 0.8845, 0.8851], ["Ga", 0.4237, 0.7581, 0.1355], ["O", 0.955, 0.2935, 0.6649], ["O", 0.0782, 0.8544, 0.9032], ["O", 0.5813, 0.8501, 0.8754], ["Mg", 0.6046, 0.481, 0.897], ["O", 0.3302, 0.3885, 0.1677], ["O", 0.9445, 0.5181, 0.391], ["O", 0.1497, 0.4329, 0.5552], ["O", 0.6169, 0.7745, 0.418], ["Mg", 0.3228, 0.629, 0.7686], ["O", 0.5842, 0.766, 0.1414], ["O", 0.0082, 0.0577, 0.3048], ["O", 0.9624, 0.0455, 0.6296], ["O", 0.325, 0.7605, 0.5071], ["O", 0.3325, 0.0022, 0.4648], ["O", 0.427, 0.0469, 0.8811], ["Mg", 0.1854, 0.8649, 0.0537], ["Mg", 0.5664, 0.8561, 0.2833], ["O", 0.9659, 0.6417, 0.9254], ["O", 0.7646, 0.8988, 0.2641], ["Mg", 0.7105, 0.2566, 0.8012], ["Mg", 0.1412, 0.7995, 0.5917], ["Mg", 0.7981, 0.2754, 0.3172], ["O", 0.5173, 0.3892, 0.0065], ["O", 0.3719, 0.6118, 0.1211], ["O", 0.5235, 0.2088, 0.4633], ["Mg", 0.4055, 0.196, 0.7892], ["Mg", 0.2909, 0.8615, 0.3743], ["O", 0.636, 0.0116, 0.0872], ["O", 0.1311, 0.2758, 0.7976], ["O", 0.2268, 0.4753, 0.9414], ["O", 0.5612, 0.4956, 0.2299], ["O", 0.8187, 0.9044, 0.9562], ["Mg", 0.849, 0.4282, 0.6982], ["O", 0.7428, 0.2038, 0.6285], ["Mg", 0.8773, 0.0357, 0.1965], ["Mg", 0.3699, 0.8836, 0.6177], ["O", 0.116, 0.705, 0.0808], ["Ga", 0.1413, 0.6902, 0.2312], ["Ga", 0.8124, 0.625, 0.9591], ["O", 0.1046, 0.6537, 0.5236], ["O", 0.532, 0.4097, 0.5688], ["Mg", 0.1527, 0.3677, 0.165], ["O", 0.5232, 0.9697, 0.5941], ["O", 0.3359, 0.5478, 0.6283], ["Ga", 0.5314, 0.7212, 0.7871], ["O", 0.7692, 0.6036, 0.299], ["Ga", 0.0956, 0.5475, 0.6467], ["Ga", 0.7827, 0.5069, 0.426], ["Mg", 0.7183, 0.8599, 0.0969], ["O", 0.7561, 0.6832, 0.8212], ["O", 0.3515, 0.8394, 0.0291], ["Ga", 0.0504, 0.1874, 0.379], ["O", 0.1624, 0.6539, 0.7491], ["O", 0.7141, 0.0923, 0.8508], ["O", 0.2047, 0.9443, 0.6636], ["O", 0.3364, 0.2468, 0.9433], ["O", 0.0017, 0.9303, 0.1308], ["Mg", 0.1541, 0.2844, 0.6316]]}, "structure_after_r2scan": {"lattice_angstrom": [[11.764, -0.018, 0.236], [-0.018, 11.575, 0.178], [0.236, 0.178, 11.795]], "sites_fractional": [["Ga", 0.9846, 0.2474, 0.8072], ["Ga", 0.1806, 0.0212, 0.5248], ["Mg", 0.6254, 0.5278, 0.6517], ["O", 0.8223, 0.7124, 0.096], ["O", 0.8606, 0.7528, 0.5014], ["Ga", 0.7346, 0.8406, 0.8399], ["Mg", 0.0982, 0.445, 0.3915], ["Ga", 0.038, 0.7282, 0.8133], ["Mg", 0.8779, 0.9084, 0.586], ["O", 0.9094, 0.2301, 0.4291], ["O", 0.2051, 0.8473, 0.2355], ["Ga", 0.2016, 0.3328, 0.9145], ["O", 0.4315, 0.1355, 0.1123], ["O", 0.9843, 0.0922, 0.8582], ["O", 0.743, 0.9831, 0.5094], ["O", 0.3256, 0.2691, 0.6486], ["O", 0.0243, 0.468, 0.1177], ["O", 0.4042, 0.5196, 0.4072], ["Mg", 0.0578, 0.0943, 0.0221], ["Mg", 0.4645, 0.6868, 0.4354], ["Ga", 0.0639, 0.9074, 0.2852], ["O", 0.556, 0.0152, 0.3336], ["Mg", 0.5461, 0.3811, 0.3703], ["O", 0.0086, 0.7459, 0.2968], ["O", 0.9787, 0.8069, 0.6888], ["Ga", 0.3823, 0.5181, 0.251], ["Mg", 0.0483, 0.9651, 0.7587], ["O", 0.1117, 0.3092, 0.3043], ["O", 0.7403, 0.8971, 0.697], ["Mg", 0.6538, 0.3948, 0.1309], ["O", 0.865, 0.3181, 0.8798], ["Mg", 0.8464, 0.6721, 0.6629], ["O", 0.1399, 0.169, 0.5029], ["Ga", 0.3379, 0.1074, 0.9946], ["Mg", 0.3859, 0.5022, 0.0046], ["Mg", 0.6596, 0.0529, 0.6737], ["Mg", 0.635, 0.8414, 0.5724], ["Mg", 0.0995, 0.5667, 0.0048], ["O", 0.5654, 0.2682, 0.219], ["O", 0.5934, 0.6934, 0.6582], ["Ga", 0.7182, 0.0098, 0.3663], ["Ga", 0.9776, 0.6705, 0.4326], ["O", 0.1222, 0.8986, 0.4449], ["O", 0.9536, 0.5517, 0.7151], ["Mg", 0.6617, 0.6184, 0.1742], ["Ga", 0.6153, 0.2718, 0.5719], ["O", 0.207, 0.0337, 0.0068], ["O", 0.4156, 0.7802, 0.2952], ["O", 0.1003, 0.2687, 0.0266], ["Mg", 0.2632, 0.5877, 0.4888], ["Mg", 0.9714, 0.7961, 0.0371], ["Mg", 0.922, 0.3211, 0.0512], ["O", 0.7057, 0.529, 0.0265], ["Ga", 0.8979, 0.1782, 0.5771], ["Mg", 0.8961, 0.5198, 0.2141], ["Ga", 0.3888, 0.4035, 0.6057], ["O", 0.204, 0.5676, 0.3124], ["Ga", 0.4432, 0.2925, 0.1195], ["O", 0.3792, 0.7806, 0.7649], ["O", 0.8922, 0.1391, 0.0604], ["Mg", 0.5801, 0.0185, 0.9427], ["O", 0.4729, 0.5844, 0.8685], ["O", 0.5589, 0.2016, 0.7121], ["Ga", 0.4748, 0.0631, 0.4716], ["O", 0.6821, 0.4238, 0.7729], ["O", 0.7048, 0.3642, 0.4217], ["Mg", 0.7667, 0.7539, 0.3658], ["O", 0.8135, 0.3717, 0.1795], ["O", 0.7777, 0.5329, 0.5823], ["Ga", 0.5919, 0.1125, 0.1982], ["Ga", 0.8384, 0.0679, 0.9351], ["O", 0.7492, 0.1271, 0.265], ["Mg", 0.3932, 0.8878, 0.8836], ["Ga", 0.4268, 0.7598, 0.1375], ["O", 0.9604, 0.2964, 0.6576], ["O", 0.0741, 0.8545, 0.8965], ["O", 0.5765, 0.8478, 0.8792], ["Mg", 0.6067, 0.4852, 0.9049], ["O", 0.3254, 0.3894, 0.1626], ["O", 0.9461, 0.5165, 0.3879], ["O", 0.1567, 0.4393, 0.5472], ["O", 0.6099, 0.7716, 0.4252], ["Mg", 0.3121, 0.6127, 0.785], ["O", 0.5871, 0.7657, 0.1454], ["O", 0.007, 0.0553, 0.304], ["O", 0.9645, 0.0431, 0.6227], ["O", 0.3201, 0.7541, 0.5116], ["O", 0.3323, 0.0013, 0.4615], ["O", 0.4315, 0.0496, 0.876], ["Mg", 0.1893, 0.8722, 0.0569], ["Mg", 0.564, 0.8532, 0.2875], ["O", 0.9702, 0.6385, 0.9305], ["O", 0.7666, 0.8945, 0.266], ["Mg", 0.6962, 0.2556, 0.7969], ["Mg", 0.1415, 0.7922, 0.5929], ["Mg", 0.7982, 0.2738, 0.3173], ["O", 0.5218, 0.3849, 0.0134], ["O", 0.3685, 0.6145, 0.1251], ["O", 0.5253, 0.212, 0.4617], ["Mg", 0.4068, 0.1918, 0.773], ["Mg", 0.2902, 0.8592, 0.3759], ["O", 0.6375, 0.0095, 0.0928], ["O", 0.129, 0.3054, 0.7864], ["O", 0.236, 0.4907, 0.9297], ["O", 0.5496, 0.4946, 0.233], ["O", 0.8162, 0.9052, 0.955], ["Mg", 0.8481, 0.4243, 0.7145], ["O", 0.7495, 0.2051, 0.6287], ["Mg", 0.8827, 0.0354, 0.1945], ["Mg", 0.3642, 0.8766, 0.6204], ["O", 0.123, 0.7092, 0.08], ["Ga", 0.1523, 0.6907, 0.2284], ["Ga", 0.816, 0.6268, 0.9655], ["O", 0.099, 0.6514, 0.5202], ["O", 0.5404, 0.4154, 0.5677], ["Mg", 0.1511, 0.3616, 0.1563], ["O", 0.516, 0.9682, 0.5967], ["O", 0.3393, 0.5417, 0.6407], ["Ga", 0.5233, 0.7207, 0.7939], ["O", 0.7626, 0.5974, 0.3074], ["Ga", 0.0907, 0.5428, 0.6472], ["Ga", 0.7865, 0.4981, 0.4339], ["Mg", 0.7247, 0.8582, 0.1024], ["O", 0.764, 0.6846, 0.828], ["O", 0.3573, 0.8488, 0.0354], ["Ga", 0.051, 0.1845, 0.3761], ["O", 0.159, 0.6562, 0.7378], ["O", 0.7082, 0.097, 0.8583], ["O", 0.2001, 0.9405, 0.6612], ["O", 0.3356, 0.2535, 0.919], ["O", 0.0095, 0.9323, 0.1273], ["Mg", 0.1588, 0.2855, 0.6211]]}, "run_times": ["r²SCAN and HSE06 on the channel's crystal in our DFT code (8 atoms): 8 s on 16 vCPUs (Intel Xeon).", "melt, quench and vibrations of the glass with PET-MAD, 6 runs (132 atoms): 2,598 to 3,046 s each on 4 vCPUs (AMD EPYC).", "r²SCAN relaxation of the glass in our DFT code, 6 runs (132 atoms): 172 to 951 s each on 16 vCPUs (AMD EPYC, Intel Xeon).", "levels of the glass in our DFT code, once with HSE06 and twice with dielectric-dependent PBE0, 6 runs (132 atoms): 370 to 1,791 s each on 16 vCPUs (AMD EPYC, Intel Xeon).", "melt and quench of the insulator on the channel with PET-MAD, 10 runs (301 atoms): 788 to 1,693 s each on 16 vCPUs (AMD EPYC, Intel Xeon).", "r²SCAN relaxation of the stack in our DFT code, 10 runs (397 atoms): 201 to 540 s each on 16 vCPUs (AMD EPYC, Intel Xeon)."]}